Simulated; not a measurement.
{"formula": "Ca2ScRh5B2", "space_group": "P4/mbm", "property": "Bader charges", "method": {"name": "r²SCAN, with Bader's analysis of the density", "program": "our DFT code", "known_error": "In our tests on over 100 crystals, our DFT code's and VASP's mean charges of an element differed by 0.01 e in the median, and by about 0.3 e at most, in perchlorates, where our DFT code's match a calculation with all the electrons."}, "notes": ["Sites are numbered by element in the order of the structure's list, and are given only where an element's atoms differ by 0.05 e or more.", "A Bader charge is not an oxidation state: in a salt it's usually smaller, and in an alloy it also counts how the atoms share the space.", "Our own script averages the atoms' charges, and gives any maximum of the density on a bond between two like atoms of a non-metal or metalloid to those atoms.", "Electrons between the atoms, as in an electride, count as an atom's unless the density has a maximum there."], "values": {"mean_charges_e": {"Ca": 1.32, "Sc": 1.53, "Rh": -0.81, "B": -0.06}, "charges_of_unlike_sites_e": {"Rh1": -0.41, "Rh2": -0.9}, "mean_basin_volumes_Å3": {"Ca": 11.5, "Sc": 10.4, "Rh": 19.4, "B": 7.8}}, "structure": {"cell": {"a": 9.819, "c": 3.037}, "sites": [["Ca", "4g", 0.1768, 0.6768, 0], ["Sc", "2a", 0, 0, 0], ["Rh", "2c", 0, 0.5, 0.5], ["Rh", "8j", 0.07, 0.2269, 0.5], ["B", "4g", 0.3786, 0.8786, 0]], "relaxed_in": "r²SCAN", "starting_structure": "a calculated one from the Alexandria database"}, "ground_state": {"method": "r²SCAN", "program": "our DFT code", "energy_above_hull_meV_per_atom": 36, "magnetic_order": "none"}, "run_times": {"this_property": ["Our DFT code, r²SCAN single point with Bader charges (20 atoms, 288 k-points): 20 s on 16 vCPUs (Intel Xeon)."]}}